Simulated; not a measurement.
{"defect": "a vacancy of O", "place": "3.3 Å into the amorphous SiO₂ from interface 1, amorphous La₂O₃ under amorphous SiO₂", "stack": "amorphous La₂O₃ on amorphous SiO₂", "series": ["the O vacancy in a stack of amorphous La₂O₃ on amorphous SiO₂, by its depth at interface 1, amorphous La₂O₃ under amorphous SiO₂"], "model": "The clean cell has 195 atoms and is 11.0 × 11.0 Å in the plane. It repeats 13 Å of amorphous La₂O₃ and 13 Å of amorphous SiO₂, with no vacuum. The periodic stack has 13 Å of amorphous La₂O₃ and 13 Å of amorphous SiO₂, with two abrupt interfaces and no hydrogen. Both glasses were melted and quenched together, with walls to keep their cations from mixing, on the learned potential NEP89, and then annealed on the learned potential PET-MAD, while a restraint kept the layers from polarising along the normal. This one was chosen from 8 that r²SCAN relaxed, by their energies, gaps, built-in fields and odd coordinations. r²SCAN aged it by keeping whichever of 280 local disturbances lowered it, and relaxed its atoms and its period at a fixed area. It is one model of many possible local structures.", "method": "Plane-wave PAW DFT in our DFT code, with waves that fade out about a cutoff of 510 eV and end at 561, the one k-point (¼, ¼, ¼) and 0.01 eV of Gaussian smearing. The meta-GGA r²SCAN and the screened hybrid HSE06 each relaxed all the atoms, at a fixed lattice. The learned potential PET-MAD, which knows no charge, relaxed 48 starts near this site and proposed 14 forms. Rough neutral single points, and then the relaxed states' orbitals, suggested which charges could be stable with the Fermi level between about -1.6 and 5.5 eV on HSE06's scale below. No charge past ±4 was tried, nor past ±2 in a cell that differs from the clean one only by an O atom or an added H. r²SCAN relaxed the likeliest forms, and some that were built by rule, with the charge +2, +1, 0, −1 or −2. In each charge that it held, it also relaxed any new form among the lowest two that another learned potential found from those forms and 32 or more distortions. That search had two rounds, whose starts and forms are counted together, repeats included. The second had more and other distortions, and handed up to twice as many forms to r²SCAN. HSE06 relaxed the lowest of them and further starts, with the charge +2, +1, 0, −1 or −2. Each charge's lowest state was then solved again, in every functional, with a free spin and a search for lower electronic states. A charge counts only if it stays at the defect. Its periodic images are removed by this study's own solution of Komsa and Pasquarello's model, with a Gaussian charge and a fitted dipole between layers of calculated permittivity, lined up at the far atoms. As a check, HSE06 relaxed each state again in a cell of twice the area, without that search. A layer's band edges are calculated apart, in the same functional on a k-mesh, and lined up by the potential at its inner atoms. They are the bulk material's, and lack a thin layer's confinement, though a monolayer's are those of the lone sheet. A crystal's have r²SCAN's shift from spin–orbit coupling, which nothing else has, and a glass's lie in the tails of its bands. No energy has vibrations or temperature.", "known_errors": "Against 10 measured levels of dangling bonds at Si and SiC under SiO₂, HSE06 was 0.58 eV off on average (28% of the gap). That failed our check, as it did no better between like cases than predicting no change. On Si its +1/0 levels were on average 0.31 eV too low (28%), and its 0/−1 levels 0.13 eV too high (12%). On SiC those of a C adatom over a second-layer C, which may not be the measured centre, were 2.01 eV too high (62%). Against 46 measured levels of main-group defects in bulk crystals, placed in the middle of such stacks' channels, HSE06 gave a value for 43, and was 0.13 eV off on average (7% of the gap). That missed our marks, but beat predicting no change between like cases. Against 24 measured levels of transition metals placed likewise, HSE06 was 0.18 eV off on average (13% of the gap). That passed our check. Against 9 measured levels in insulators, which are less surely assigned, HSE06 gave a value for 7, and was 0.54 eV off on average (8% of the insulator's calculated gap), mostly too low. That missed our marks, but beat predicting no change between like cases. Against 36 measured valence offsets at insulators, HSE06 was 0.73 eV off on average (36% of their size), mostly too low. That missed our marks, but beat predicting no change between like cases. HSE06's isotropic hyperfine couplings were a median of 22% from 9 measured ones. That missed our marks, but beat predicting no change between like cases. A 4×4 k-mesh moved r²SCAN's formation energies of seven defects by up to 0.03 eV (about 1%) in a stack on Si that is 12 Å wide, and a Si vacancy's by 0.18 eV (about 5%) in one of 11 Å. The search for forms had one round unless the method says two, and it can miss a lower one, above all in a glass. After one round, a harder search put some charge over 0.1 eV lower in r²SCAN in 18 of 70 random defects, by 0.55 eV on average (19% of those formation energies) and up to 1.3. After two, a third round did so in 8 of 50 others, by 0.47 eV on average (23% of those formation energies) and up to 1.0. A state with fewer than two unpaired electrons had our DFT code's light search for lower electronic states, and its standard one lowered none of 180 such states. In 139 defects, VASP's r²SCAN levels on the same structures differed by 0.02 eV on average (0.8% of the first layer's HSE06 gap).", "notes": ["A cell of twice the area moves HSE06's energy of charge −2 by +0.23 eV, so the values aren't converged to better than that.", "The defect may have further levels in its own layer's wider gap, since a charge whose orbital lies in the bands of amorphous La₂O₃ can't be kept on it here."], "conventions": "Edges, levels and orbitals count from each functional's own valence edge of amorphous La₂O₃, where that layer comes nearest to the defect. A formation energy has the Fermi level there, and exchanges atoms with O₂ molecules. Atoms keep their numbers in the clean stack. The near atoms' places count from the defect's centre, with z across the layers. Each is at its periodic image nearest that, so a bond may cross the cell's edge. An IAO charge is an atom's charge in our DFT code's intrinsic atomic orbitals. A distortion includes any shift of whole layers against each other, which so small a cell can exaggerate.", "the_site_in_the_clean_stack_in_HSE06": {"atoms": [{"atom": "O145", "bonds_angstrom": ["Si 1.609", "Si 1.651"], "bond_angles_degrees": [137.1], "iao_charge": -0.91}], "distances_between_its_neighbours_angstrom": [3.03]}, "band_edges_eV": {"HSE06": {"amorphous La₂O₃": {"valence": 0.0, "conduction": 4.72}, "amorphous SiO₂": {"valence": -2.02, "conduction": 5.45}}, "HISS": {"amorphous La₂O₃": {"valence": 0.0, "conduction": 5.35}, "amorphous SiO₂": {"valence": -2.3, "conduction": 6.24}}, "TASK": {"amorphous La₂O₃": {"valence": 0.0, "conduction": 4.85}, "amorphous SiO₂": {"valence": -2.08, "conduction": 6.41}}, "r²SCAN": {"amorphous La₂O₃": {"valence": 0.0, "conduction": 3.73}, "amorphous SiO₂": {"valence": -1.84, "conduction": 4.52}}}, "lowest held charges as the Fermi level rises through the gap of amorphous La₂O₃": {"HSE06": ["+2", "0", "−2"], "HISS": ["+2", "0", "−2"], "TASK": ["+2", "0", "−2"], "r²SCAN": ["0", "−2"]}, "charge_transition_levels": [{"charges": "+2/+1", "eV": {"HSE06": 1.12, "HISS": 1.47, "TASK": 0.45, "r²SCAN": 0.3}, "against amorphous La₂O₃": {"in the gap": ["HSE06", "HISS", "TASK", "r²SCAN"]}, "in_HSE06": {"both_charges_can_be_the_lowest": false, "mass_weighted_distortion_angstrom_root_u": 5.5, "note": "The two charges differ in their bonds, so the distortion and any relaxation energy include that rebonding, which may have a barrier.", "from the edges of amorphous La₂O₃, eV": {"over_valence": 1.12, "under_conduction": 3.6}, "from the edges of amorphous SiO₂, eV": {"over_valence": 3.14, "under_conduction": 4.33}, "at the fixed atoms of charge +2": {"vertical_level_eV": 4.05, "relaxation_energy_eV": 2.93}, "eV in a cell of twice the area": 1.21}}, {"charges": "+2/0", "eV": {"HSE06": 0.7, "HISS": 1.13, "TASK": 0.09, "r²SCAN": -0.03}, "against amorphous La₂O₃": {"in the gap": ["HSE06", "HISS", "TASK"], "under the valence edge": ["r²SCAN"]}, "in_HSE06": {"both_charges_can_be_the_lowest": true, "mass_weighted_distortion_angstrom_root_u": 13.1, "note": "The two charges differ in their bonds, so the distortion and any relaxation energy include that rebonding, which may have a barrier.", "from the edges of amorphous La₂O₃, eV": {"over_valence": 0.7, "under_conduction": 4.03}, "from the edges of amorphous SiO₂, eV": {"over_valence": 2.72, "under_conduction": 4.76}, "eV in a cell of twice the area": 0.76}}, {"charges": "+1/0", "eV": {"HSE06": 0.27, "HISS": 0.79, "TASK": -0.26, "r²SCAN": -0.36}, "against amorphous La₂O₃": {"in the gap": ["HSE06", "HISS"], "under the valence edge": ["TASK", "r²SCAN"]}, "in_HSE06": {"both_charges_can_be_the_lowest": false, "mass_weighted_distortion_angstrom_root_u": 10.9, "note": "The two charges differ in their bonds, so the distortion and any relaxation energy include that rebonding, which may have a barrier.", "from the edges of amorphous La₂O₃, eV": {"over_valence": 0.27, "under_conduction": 4.45}, "from the edges of amorphous SiO₂, eV": {"over_valence": 2.29, "under_conduction": 5.18}, "at the fixed atoms of charge +1": {"vertical_level_eV": 3.48, "relaxation_energy_eV": 3.21}, "eV in a cell of twice the area": 0.31}}, {"charges": "0/−1", "eV": {"HSE06": 4.26, "HISS": 4.81, "TASK": 3.6, "r²SCAN": 3.51}, "against amorphous La₂O₃": {"in the gap": ["HSE06", "HISS", "TASK", "r²SCAN"]}, "in_HSE06": {"both_charges_can_be_the_lowest": false, "mass_weighted_distortion_angstrom_root_u": 13.5, "note": "The two charges differ in their bonds, so the distortion and any relaxation energy include that rebonding, which may have a barrier.", "from the edges of amorphous La₂O₃, eV": {"over_valence": 4.26, "under_conduction": 0.47}, "from the edges of amorphous SiO₂, eV": {"over_valence": 6.28, "under_conduction": 1.2}, "at the fixed atoms of charge −1": {"vertical_level_eV": 0.83, "relaxation_energy_eV": 3.42}, "eV in a cell of twice the area": 4.39}}, {"charges": "0/−2", "eV": {"HSE06": 3.83, "HISS": 4.41, "TASK": 3.36, "r²SCAN": 3.15}, "against amorphous La₂O₃": {"in the gap": ["HSE06", "HISS", "TASK", "r²SCAN"]}, "in_HSE06": {"both_charges_can_be_the_lowest": true, "mass_weighted_distortion_angstrom_root_u": 16.4, "note": "The two charges differ in their bonds, so the distortion and any relaxation energy include that rebonding, which may have a barrier.", "from the edges of amorphous La₂O₃, eV": {"over_valence": 3.83, "under_conduction": 0.89}, "from the edges of amorphous SiO₂, eV": {"over_valence": 5.85, "under_conduction": 1.62}, "eV in a cell of twice the area": 3.96}}, {"charges": "−1/−2", "eV": {"HSE06": 3.41, "HISS": 4.01, "TASK": 3.12, "r²SCAN": 2.79}, "against amorphous La₂O₃": {"in the gap": ["HSE06", "HISS", "TASK", "r²SCAN"]}, "in_HSE06": {"both_charges_can_be_the_lowest": false, "mass_weighted_distortion_angstrom_root_u": 4.3, "note": "The two charges differ in their bonds, so the distortion and any relaxation energy include that rebonding, which may have a barrier.", "from the edges of amorphous La₂O₃, eV": {"over_valence": 3.41, "under_conduction": 1.31}, "from the edges of amorphous SiO₂, eV": {"over_valence": 5.43, "under_conduction": 2.04}, "at the fixed atoms of charge −1": {"vertical_level_eV": 4.78}, "at the fixed atoms of charge −2": {"vertical_level_eV": 2.08, "relaxation_energy_eV": 1.33}, "eV in a cell of twice the area": 3.53}}], "U = E(q+1) + E(q−1) − 2E(q), in eV, by q": {"+1": {"HSE06": -0.86, "HISS": -0.68, "TASK": -0.71, "r²SCAN": -0.66}, "0": {"HSE06": 3.99, "HISS": 4.02, "TASK": 3.86, "r²SCAN": 3.87}, "−1": {"HSE06": -0.84, "HISS": -0.81, "TASK": -0.48, "r²SCAN": -0.72}}, "charge_states": [{"charge": "+2", "formation_energy_eV": {"HSE06": 4.6, "HISS": 4.17, "r²SCAN": 6.19}, "in_HSE06": {"net_spin_moment_mu_B": 0, "atoms": [{"atom": "Si99", "bonds_angstrom": {"O43": 1.571, "O150": 1.61, "O60": 1.617, "O148": 1.796}, "bond_angles_degrees": [87.2, 89.2, 114.9, 117.7, 118.0, 119.6], "iao_charge": 1.83, "iao_charge_in_the_clean_stack": 1.82}, {"atom": "Si113", "bonds_angstrom": {"O80": 1.545, "O162": 1.546, "O90": 1.574}, "bond_angles_degrees": [116.0, 120.1, 123.9], "iao_charge": 1.9, "iao_charge_in_the_clean_stack": 1.84}], "distances_across_the_defect_angstrom": {"Si99–Si113": 4.53}, "new_bonds_angstrom": {"La5–O78": 3.13, "Si99–O148": 1.8}, "largest_move_of_a_host_atom_angstrom": {"within 5 Å": 0.84, "beyond": 0.45}, "localised_orbitals": [{"eV": 3.41, "spin": "both", "filling": 0.0, "share_on_the_near_atoms": 0.85, "largest_shares": {"Si113": 0.35, "O80": 0.1, "O90": 0.1, "O162": 0.08}}, {"eV": 4.15, "spin": "both", "filling": 0.0, "share_on_the_near_atoms": 0.77, "largest_shares": {"Si113": 0.23, "Si99": 0.13, "O80": 0.07, "O43": 0.06}}, {"eV": 4.52, "spin": "both", "filling": 0.0, "share_on_the_near_atoms": 0.8, "largest_shares": {"Si113": 0.36, "O162": 0.08, "O80": 0.07, "O90": 0.07}}], "included_correction_for_periodic_images_eV": 0.51, "near_atoms_angstrom": {"O150": [-1.12, 1.5, 1.51], "O80": [1.57, 1.79, -0.42], "Si113": [2.31, 0.66, 0.34], "Si99": [-2.22, 0.93, 0.48], "O43": [-2.7, -0.55, 0.66], "O90": [2.11, 0.49, 1.89], "O151": [0.28, -0.27, -2.85], "O60": [-2.32, 1.64, -0.97], "O162": [3.29, -0.32, -0.33], "O163": [1.97, -2.08, 1.92], "Si120": [1.42, 3.02, -1.6], "O157": [-0.01, 3.02, -2.28], "Si97": [2.55, -0.85, 2.79], "O180": [-1.03, -2.68, -2.73], "Si94": [-0.28, -1.54, -3.68], "La36": [-1.37, 1.41, -3.57], "Si123": [-3.32, -1.29, 2.01], "O148": [-3.37, 2.18, 1.06]}}, "change of HSE06's formation energy in a cell of twice the area, eV": -0.14, "higher_forms_without_the_electronic_search": {"r²SCAN": [{"eV_higher": 0.32, "net_spin_moment_mu_B": 0, "new_bonds_angstrom": {"O78–Si113": 1.82, "Si99–O148": 1.82}, "broken_bonds_angstrom": {"La24–O181": 4.07, "La36–O181": 3.75}}]}}, {"charge": "+1", "formation_energy_eV": {"HSE06": 5.73, "HISS": 5.64, "r²SCAN": 6.49}, "in_HSE06": {"net_spin_moment_mu_B": 1, "atoms": [{"atom": "Si99", "bonds_angstrom": {"O43": 1.623, "O150": 1.625, "O60": 1.656}, "bond_angles_degrees": [106.4, 108.1, 110.6], "iao_charge": 1.39, "iao_charge_in_the_clean_stack": 1.82}, {"atom": "Si113", "bonds_angstrom": {"O80": 1.546, "O162": 1.549, "O90": 1.574}, "bond_angles_degrees": [116.2, 120.3, 123.3], "iao_charge": 1.89, "iao_charge_in_the_clean_stack": 1.84}], "distances_across_the_defect_angstrom": {"Si99–Si113": 3.88}, "new_bonds_angstrom": {"La5–O78": 3.1}, "largest_move_of_a_host_atom_angstrom": {"within 5 Å": 0.75, "beyond": 0.46}, "hirshfeld_spins": {"Si99": 0.66}, "hyperfine_couplings_MHz": [{"atom": "Si99", "isotope": "Si-29", "isotropic": -1107.3, "principal_values": [-1225.4, -1048.5, -1048.1]}, {"atom": "O150", "isotope": "O-17", "isotropic": -82.9, "principal_values": [-98.8, -75.5, -74.4]}, {"atom": "O60", "isotope": "O-17", "isotropic": -81.7, "principal_values": [-96.4, -74.9, -73.8]}, {"atom": "O43", "isotope": "O-17", "isotropic": -73.0, "principal_values": [-94.1, -62.9, -61.9]}], "localised_orbitals": [{"eV": -0.42, "spin": "up", "filling": 1.0, "share_on_the_near_atoms": 0.74, "largest_shares": {"Si99": 0.47, "O43": 0.08}}, {"eV": 2.79, "spin": "down", "filling": 0.0, "share_on_the_near_atoms": 0.93, "largest_shares": {"Si99": 0.48, "Si113": 0.11}}, {"eV": 3.94, "spin": "up", "filling": 0.0, "share_on_the_near_atoms": 0.89, "largest_shares": {"Si113": 0.43, "O90": 0.12, "O80": 0.1, "O162": 0.1}}, {"eV": 4.23, "spin": "down", "filling": 0.0, "share_on_the_near_atoms": 0.86, "largest_shares": {"Si113": 0.35, "Si99": 0.13, "O90": 0.1, "O162": 0.09}}], "included_correction_for_periodic_images_eV": 0.13, "near_atoms_angstrom": {"Si99": [-1.59, 0.63, 0.26], "Si113": [2.29, 0.64, 0.32], "O80": [1.62, 1.81, -0.43], "O150": [-1.22, 1.58, 1.53], "O43": [-2.69, -0.49, 0.7], "O90": [2.1, 0.48, 1.88], "O151": [0.3, -0.24, -2.88], "O60": [-2.29, 1.61, -0.87], "O162": [3.25, -0.37, -0.36], "O163": [1.95, -2.09, 1.95], "Si120": [1.44, 3.04, -1.6], "O157": [0.01, 3.03, -2.29], "Si97": [2.55, -0.84, 2.79], "O180": [-1.02, -2.64, -2.75], "Si94": [-0.27, -1.51, -3.7], "La36": [-1.39, 1.43, -3.49], "Si123": [-3.3, -1.26, 1.99]}}, "change of HSE06's formation energy in a cell of twice the area, eV": -0.06, "higher_forms_without_the_electronic_search": {"r²SCAN": [{"eV_higher": 0.51, "net_spin_moment_mu_B": 1, "new_bonds_angstrom": {"O78–Si113": 1.82}, "broken_bonds_angstrom": {"La24–O181": 3.98, "La36–O181": 3.67}}, {"eV_higher": 0.74, "net_spin_moment_mu_B": 1, "new_bonds_angstrom": {"La5–O78": 3.13, "Si99–O148": 1.84}}]}}, {"charge": "0", "formation_energy_eV": {"HSE06": 6.0, "HISS": 6.43, "r²SCAN": 6.13}, "in_HSE06": {"net_spin_moment_mu_B": 0, "atoms": [{"atom": "Si99", "bonds_angstrom": {"O150": 1.633, "O43": 1.646, "O60": 1.708, "Si113": 2.553}, "bond_angles_degrees": [92.9, 101.0, 102.6, 107.8, 120.6, 128.0], "iao_charge": 1.31, "iao_charge_in_the_clean_stack": 1.82}, {"atom": "Si113", "bonds_angstrom": {"O80": 1.613, "O162": 1.64, "O90": 1.649, "Si99": 2.553}, "bond_angles_degrees": [93.7, 102.0, 103.5, 107.4, 111.7, 137.6], "iao_charge": 1.47, "iao_charge_in_the_clean_stack": 1.84}], "distances_across_the_defect_angstrom": {"Si99–Si113": 2.55}, "new_bonds_angstrom": {"Si99–Si113": 2.55}, "largest_move_of_a_host_atom_angstrom": {"within 5 Å": 0.25, "beyond": 0.21}, "localised_orbitals": [{"eV": 5.56, "spin": "both", "filling": 0.0, "share_on_the_near_atoms": 0.47, "largest_shares": {"Si99": 0.15, "Si113": 0.13, "O60": 0.05, "O90": 0.03}}], "included_correction_for_periodic_images_eV": 0.0, "near_atoms_angstrom": {"Si99": [-1.16, 0.66, 0.39], "Si113": [1.37, 0.36, 0.18], "O43": [-2.28, -0.47, 0.78], "O80": [1.59, 1.81, -0.5], "O162": [2.41, -0.68, -0.53], "O150": [-1.02, 1.69, 1.65], "O90": [1.84, 0.36, 1.76], "O60": [-2.02, 1.6, -0.76], "O151": [0.23, -0.3, -2.91], "O163": [1.97, -2.19, 1.97], "Si120": [1.4, 2.98, -1.61], "Si97": [2.51, -0.82, 2.66], "O157": [-0.04, 2.99, -2.35], "Si123": [-3.15, -1.19, 1.96], "La36": [-1.5, 1.35, -3.4], "O180": [-1.09, -2.68, -2.78], "Si94": [-0.34, -1.56, -3.74]}}, "change of HSE06's formation energy in a cell of twice the area, eV": -0.02}, {"charge": "−1", "formation_energy_eV": {"HSE06": 10.25, "HISS": 11.25, "r²SCAN": 9.64}, "in_HSE06": {"net_spin_moment_mu_B": 1, "atoms": [{"atom": "Si99", "bonds_angstrom": {"O150": 1.635, "O43": 1.657, "Si113": 2.445}, "bond_angles_degrees": [93.5, 104.8, 134.9], "iao_charge": 0.91, "iao_charge_in_the_clean_stack": 1.82}, {"atom": "Si113", "bonds_angstrom": {"O162": 1.618, "O80": 1.619, "O90": 1.652, "Si99": 2.445}, "bond_angles_degrees": [95.4, 104.7, 108.8, 111.2, 111.8, 124.6], "iao_charge": 1.45, "iao_charge_in_the_clean_stack": 1.84}, {"atom": "La16", "bonds_angstrom": {"O76": 2.281, "O195": 2.318, "O137": 2.453, "O55": 2.461, "O47": 2.482}, "iao_charge": 1.09, "iao_charge_in_the_clean_stack": 1.1}, {"atom": "O87", "bonds_angstrom": {"La35": 2.275, "La10": 2.326, "La32": 2.339}, "bond_angles_degrees": [107.9, 117.7, 126.9], "iao_charge": -0.69, "iao_charge_in_the_clean_stack": -0.69}, {"atom": "O60", "bonds_angstrom": {"Si124": 1.57, "La36": 2.263}, "bond_angles_degrees": [147.0], "iao_charge": -0.88, "iao_charge_in_the_clean_stack": -0.89}], "distances_across_the_defect_angstrom": {"Si99–Si113": 2.45}, "new_bonds_angstrom": {"La5–O183": 2.9, "La15–O172": 3.04, "Si99–Si113": 2.45}, "broken_bonds_angstrom": {"La16–O87": 3.19, "O60–Si99": 3.24}, "largest_move_of_a_host_atom_angstrom": {"within 5 Å": 1.33, "beyond": 1.11}, "hirshfeld_spins": {"Si99": 0.52, "Si113": 0.13, "La36": 0.09}, "hyperfine_couplings_MHz": [{"atom": "Si99", "isotope": "Si-29", "isotropic": -572.0, "principal_values": [-692.5, -515.9, -507.5]}, {"atom": "Si113", "isotope": "Si-29", "isotropic": -319.8, "principal_values": [-350.3, -305.2, -304.0]}, {"atom": "La36", "isotope": "La-139", "isotropic": 63.6, "principal_values": [53.4, 53.8, 83.7]}, {"atom": "O43", "isotope": "O-17", "isotropic": -64.8, "principal_values": [-79.0, -58.3, -57.0]}], "localised_orbitals": [{"eV": 1.73, "spin": "up", "filling": 1.0, "share_on_the_near_atoms": 0.95, "largest_shares": {"Si99": 0.48, "Si113": 0.15}}, {"eV": 4.31, "spin": "down", "filling": 0.0, "share_on_the_near_atoms": 0.94, "largest_shares": {"Si99": 0.48, "Si113": 0.14}}], "included_correction_for_periodic_images_eV": 0.06, "near_atoms_angstrom": {"Si99": [-0.97, 0.37, 0.25], "Si113": [1.47, 0.37, 0.34], "O150": [-1.11, 1.67, 1.23], "O43": [-2.16, -0.67, 0.76], "O80": [1.65, 1.81, -0.38], "O162": [2.42, -0.7, -0.41], "O90": [2.03, 0.41, 1.9], "O151": [0.19, -0.23, -2.94], "O163": [2.06, -2.18, 2.04], "Si120": [1.52, 2.96, -1.53], "O157": [0.13, 2.95, -2.33], "La36": [-1.62, 1.46, -3.13], "Si123": [-3.06, -1.35, 1.91], "Si97": [2.65, -0.83, 2.73], "O60": [-2.5, 2.67, -1.43], "O180": [-1.09, -2.67, -2.69], "Si94": [-0.42, -1.51, -3.69], "Si124": [-3.78, 3.02, -0.6], "O47": [-3.91, 2.53, -10.13], "O55": [4.27, 1.0, -10.51], "La35": [-1.67, 2.33, -11.2], "La32": [-2.81, 2.26, 11.28], "La16": [5.36, 2.71, -11.9], "O137": [3.79, 3.42, 12.38], "O76": [-4.73, 1.44, 12.48], "O195": [-5.41, 4.94, -11.28], "O87": [-2.7, 3.56, -12.81], "La10": [-2.51, -5.12, -12.69]}}, "change of HSE06's formation energy in a cell of twice the area, eV": 0.11, "higher_forms_without_the_electronic_search": {"HSE06": [{"eV_higher": 0.1, "net_spin_moment_mu_B": 1}], "r²SCAN": [{"eV_higher": 0.08, "net_spin_moment_mu_B": 1}, {"eV_higher": 0.34, "net_spin_moment_mu_B": 1, "new_bonds_angstrom": {"La5–O183": 2.91, "La15–O172": 3.02, "Si99–Si113": 2.42}, "broken_bonds_angstrom": {"O60–Si99": 4.06}}]}}, {"charge": "−2", "formation_energy_eV": {"HSE06": 13.67, "HISS": 15.25, "r²SCAN": 12.42}, "in_HSE06": {"net_spin_moment_mu_B": 0, "atoms": [{"atom": "Si99", "bonds_angstrom": {"O150": 1.704, "O43": 1.712, "Si113": 2.481, "La36": 3.21}, "bond_angles_degrees": [86.8, 98.7, 107.2, 111.9, 122.3, 122.7], "iao_charge": 0.61, "iao_charge_in_the_clean_stack": 1.82}, {"atom": "Si113", "bonds_angstrom": {"O162": 1.652, "O80": 1.656, "O90": 1.685, "Si99": 2.481}, "bond_angles_degrees": [96.2, 100.9, 103.7, 107.1, 120.1, 126.2], "iao_charge": 1.31, "iao_charge_in_the_clean_stack": 1.84}, {"atom": "La16", "bonds_angstrom": {"O76": 2.28, "O195": 2.302, "O55": 2.431, "O137": 2.464, "O47": 2.484}, "iao_charge": 1.08, "iao_charge_in_the_clean_stack": 1.1}, {"atom": "O87", "bonds_angstrom": {"La35": 2.265, "La10": 2.322, "La32": 2.33}, "bond_angles_degrees": [108.4, 119.3, 127.6], "iao_charge": -0.69, "iao_charge_in_the_clean_stack": -0.69}, {"atom": "La36", "bonds_angstrom": {"O60": 2.254, "O157": 2.408, "O151": 2.505, "O45": 2.522, "O181": 2.542, "O54": 2.833, "Si99": 3.21}, "iao_charge": 1.1, "iao_charge_in_the_clean_stack": 1.21}, {"atom": "O70", "bonds_angstrom": {"La1": 2.305, "La31": 2.352, "La7": 2.382}, "bond_angles_degrees": [101.8, 108.3, 149.8], "iao_charge": -0.72, "iao_charge_in_the_clean_stack": -0.73}, {"atom": "O60", "bonds_angstrom": {"Si124": 1.569, "La36": 2.254}, "bond_angles_degrees": [141.9], "iao_charge": -0.88, "iao_charge_in_the_clean_stack": -0.89}], "distances_across_the_defect_angstrom": {"Si99–Si113": 2.48}, "new_bonds_angstrom": {"La5–O183": 2.83, "La15–O172": 2.97, "La36–Si99": 3.21, "Si99–Si113": 2.48}, "broken_bonds_angstrom": {"La16–O87": 3.35, "La36–O70": 3.29, "O60–Si99": 3.37}, "largest_move_of_a_host_atom_angstrom": {"within 5 Å": 1.67, "beyond": 1.25}, "localised_orbitals": [{"eV": 2.91, "spin": "both", "filling": 1.0, "share_on_the_near_atoms": 0.93, "largest_shares": {"Si99": 0.46, "Si113": 0.17, "La36": 0.08}}], "included_correction_for_periodic_images_eV": 0.3, "near_atoms_angstrom": {"Si99": [-1.09, 0.4, 0.02], "Si113": [1.37, 0.33, 0.35], "O150": [-1.11, 1.68, 1.14], "O43": [-2.16, -0.67, 0.82], "O80": [1.69, 1.78, -0.38], "O162": [2.42, -0.71, -0.38], "O90": [2.01, 0.41, 1.9], "O151": [0.26, -0.23, -3.05], "Si120": [1.53, 2.94, -1.5], "O163": [2.04, -2.19, 2.08], "La36": [-1.62, 1.43, -2.98], "O157": [0.15, 2.93, -2.32], "Si123": [-3.05, -1.38, 1.91], "Si97": [2.63, -0.82, 2.73], "O180": [-1.07, -2.67, -2.69], "Si94": [-0.4, -1.53, -3.72], "O60": [-2.6, 2.93, -1.61], "La7": [2.3, 0.67, -4.04], "O181": [-3.92, 0.37, -2.77], "O54": [-1.7, -0.95, -4.51], "Si124": [-3.83, 3.12, -0.66], "O70": [0.7, 1.94, -5.26], "La1": [0.69, 4.09, -4.43], "O45": [-2.46, 2.55, -5.07], "La31": [-0.88, 2.1, -7.0], "O47": [-3.91, 2.52, -10.15], "O55": [4.23, 0.99, -10.5], "La35": [-1.66, 2.33, -11.19], "La32": [-2.8, 2.28, 11.3], "La16": [5.3, 2.69, -11.87], "O137": [3.77, 3.41, 12.37], "O76": [-4.72, 1.49, 12.49], "O195": [-5.45, 4.89, -11.27], "O87": [-2.61, 3.59, -12.82], "La10": [-2.49, -5.1, -12.69]}}, "change of HSE06's formation energy in a cell of twice the area, eV": 0.23, "higher_forms_without_the_electronic_search": {"r²SCAN": [{"eV_higher": 0.79, "net_spin_moment_mu_B": 0, "new_bonds_angstrom": {"La5–O183": 2.85, "La15–O172": 3.0, "Si99–Si113": 2.47}, "broken_bonds_angstrom": {"La19–O168": 3.29, "O60–Si99": 4.44}}, {"eV_higher": 0.95, "net_spin_moment_mu_B": 0, "new_bonds_angstrom": {"La5–O78": 2.93}}]}}], "to_add_to_HSE06's_formation_energies_eV": {"with O from amorphous SiO₂ that is in equilibrium with the element Si": -4.29}, "agreement_of_the_functionals": {"formation_energies_of_one_sign": "5 of 5"}, "run_times": ["r²SCAN relaxation in our DFT code, 30 runs (194 to 195 atoms): 94 to 2,817 s each on 16 vCPUs (AMD EPYC, AMD EPYC 9755, Intel Xeon, Intel Xeon 6975P-C).", "search of the defect's forms with the learned potential PET-MAD, 2 runs (194 atoms): 140 to 166 s each on 16 vCPUs (AMD EPYC, Intel Xeon).", "r²SCAN single point with a search for lower states in our DFT code, 6 runs (194 to 195 atoms): 114 to 373 s each on 16 vCPUs (AMD EPYC, AMD EPYC 9755, Intel Xeon).", "r²SCAN rough single points on the proposed forms in our DFT code, 4 runs (194 atoms): 77 to 162 s each on 16 vCPUs (AMD EPYC, Intel Xeon, Intel Xeon 6975P-C).", "relaxations with a learned potential, and not DFT, 10 runs (194 atoms): 6 to 14 s each on one shared H100.", "HSE06 relaxation in our DFT code, 7 runs (194 to 195 atoms): 342 to 1,787 s each on 16 vCPUs (AMD EPYC, Intel Xeon).", "HSE06 single point with a search for lower states in our DFT code (195 atoms): 28 s on one H200.", "HSE06 single point with a search for lower states in our DFT code, 10 runs (194 atoms): 521 to 2,599 s each on 32 vCPUs (AMD EPYC, Intel Xeon).", "HISS single point with a search for lower states in our DFT code, 5 runs (194 atoms): 441 to 841 s each on 32 vCPUs (AMD EPYC, AMD EPYC 9755, Intel Xeon).", "HISS single point with a search for lower states in our DFT code (195 atoms): 43 s on one H200.", "TASK single point with a search for lower states in our DFT code, 6 runs (194 to 195 atoms): 116 to 619 s each on 16 vCPUs (AMD EPYC, AMD EPYC 9755, Intel Xeon).", "HSE06 relaxation in our DFT code, 6 runs (389 to 390 atoms): 36 to 89 s each on one H100."]}